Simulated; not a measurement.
{"series": "Quadrupole couplings: perfect cells of amorphous In–Ga–Zn oxide (In:Ga:Zn = 2:3:1)", "what_changes": "the cell, or the atom", "about": "These values are gathered from the members' own records, and the series may have further members that aren't given here. A pair of members is compared in the methods that have both. The methods disagree on it if two put it in opposite orders, each by more than any stated margin, and it's otherwise too close to tell if one is within that margin. Signs are counted likewise. A percentage is null where the mean size is within the margin. Agreement between methods doesn't show that they're right.", "quantities": [{"quantity": "the mean size of ¹¹⁵In's C_Q over a cell's atoms, in MHz", "methods_and_checks": ["Plane-wave PAW DFT in VASP 6.6.1, with the potentials In_d, Ga_d_GW, Zn, O and H, at 450 eV, in a periodic amorphous cell of about 72 metal atoms, made self-consistent at the one k-point (¼, ¼, ¼). Each run begins with a rough one in PBEsol, which in a charged cell gives a BRMIX warning, as it starts from neutral atoms. Every run is a single point at a structure that r²SCAN relaxed in our DFT code, in a cell that a learned potential had quenched. r²SCAN and LAK are meta-GGAs, and HSE06 is a screened hybrid. A quadrupole coupling, as NMR sees it, is C_Q = eQV_zz/h, where V_zz is the largest principal value in size of the electric field gradient at the nucleus, with the atoms at rest and no spin. η is that tensor's asymmetry, from 0 to 1, and near 1 the sign of C_Q means little. Q is 2.85783 for ²H, −25.58 for ¹⁷O, 772 for ¹¹⁵In, 107 for ⁷¹Ga and 122 for ⁶⁷Zn, in mb (Pyykkö, Mol. Phys. 116, 1328, 2018), the last good to 8%. The cores are frozen, so their polarisation is left out. Semicore r²SCAN frees the s and p shells under the metals' d shells, with their _sv_GW potentials at 520 eV. In, Ga and Zn count as bonded to O within 2.65, 2.35 and 2.5 Å, and to H within 2.45, 2.2 and 2.25, and H to O within 1.3. Against PySCF's r²SCAN with all electrons in 11 small molecules, the gradients at In, Ga and Zn were on average 10 to 12% too small with the usual potentials, and 2 to 4% with semicore ones, which free the next s and p shells. With either they were about 4% too small at O, and 3% too large at H. In four cells of amorphous InGaZnO₄, semicore potentials raised In's by 10%, Ga's by 9% and Zn's by 4%. No value here is corrected for that. In five defects' cells with the usual potentials, a cutoff of 600 eV or four k-points moved an element's in r²SCAN by under 1% on average. No larger cell was tried, and no second code has repeated a film. Against seven measured couplings of Zn, Ga and O in crystalline oxides and hydroxides, r²SCAN's median miss was 20%, which misses our bar of 15%, LAK's 20% and HSE06's 18%. r²SCAN's were 20 to 26% too small at three Ga, 43% at the one Zn, and up to 17% too large at three O. With semicore potentials, which we tried afterwards, its median miss was 18%. We found none at In or H, or in a film."], "members": [{"member": "cell 1", "r²SCAN": 201.0, "LAK": 199.0, "HSE06": 212.0, "semicore r²SCAN": 220.0}, {"member": "cell 2", "r²SCAN": 191.0, "LAK": 189.0, "HSE06": 201.0, "semicore r²SCAN": 208.0}, {"member": "cell 3", "r²SCAN": 205.0, "LAK": 203.0, "HSE06": 216.0, "semicore r²SCAN": 224.0}, {"member": "cell 4", "r²SCAN": 219.0, "LAK": 217.0, "HSE06": 231.0, "semicore r²SCAN": 238.0}, {"member": "cell 5", "r²SCAN": 198.0, "LAK": 197.0, "HSE06": 209.0, "semicore r²SCAN": 217.0}, {"member": "cell 6", "r²SCAN": 220.0, "LAK": 218.0, "HSE06": 232.0, "semicore r²SCAN": 238.0}, {"member": "cell 7", "r²SCAN": 192.0, "LAK": 190.0, "HSE06": 202.0, "semicore r²SCAN": 213.0}, {"member": "cell 8", "r²SCAN": 202.0, "LAK": 200.0, "HSE06": 212.0, "semicore r²SCAN": 221.0}], "agreement": {"margin": 2.0, "all methods": {"on_each_member's_sign": {"agree": 8, "disagree": 0}, "on_each_pair's_order": {"agree": 24, "disagree": 0, "too_close_to_tell": 4}}, "LAK against r²SCAN": {"on_each_member's_sign": {"agree": 8, "disagree": 0}, "on_each_pair's_order": {"agree": 24, "disagree": 0, "too_close_to_tell": 4}, "mean_difference": -1.88, "mean_absolute_difference_as_percent_of_the_mean_size": 0.9, "mean_absolute_difference_in_changes_between_members_as_percent_of_their_mean_size": 1.9}, "HSE06 against r²SCAN": {"on_each_member's_sign": {"agree": 8, "disagree": 0}, "on_each_pair's_order": {"agree": 25, "disagree": 0, "too_close_to_tell": 3}, "mean_difference": 10.9, "mean_absolute_difference_as_percent_of_the_mean_size": 5.3, "mean_absolute_difference_in_changes_between_members_as_percent_of_their_mean_size": 7.5}, "semicore r²SCAN against r²SCAN": {"on_each_member's_sign": {"agree": 8, "disagree": 0}, "on_each_pair's_order": {"agree": 25, "disagree": 0, "too_close_to_tell": 3}, "mean_difference": 18.9, "mean_absolute_difference_as_percent_of_the_mean_size": 9.3, "mean_absolute_difference_in_changes_between_members_as_percent_of_their_mean_size": 9.2}}}, {"quantity": "the mean size of ⁷¹Ga's C_Q over a cell's atoms, in MHz", "methods_and_checks": ["Plane-wave PAW DFT in VASP 6.6.1, with the potentials In_d, Ga_d_GW, Zn, O and H, at 450 eV, in a periodic amorphous cell of about 72 metal atoms, made self-consistent at the one k-point (¼, ¼, ¼). Each run begins with a rough one in PBEsol, which in a charged cell gives a BRMIX warning, as it starts from neutral atoms. Every run is a single point at a structure that r²SCAN relaxed in our DFT code, in a cell that a learned potential had quenched. r²SCAN and LAK are meta-GGAs, and HSE06 is a screened hybrid. A quadrupole coupling, as NMR sees it, is C_Q = eQV_zz/h, where V_zz is the largest principal value in size of the electric field gradient at the nucleus, with the atoms at rest and no spin. η is that tensor's asymmetry, from 0 to 1, and near 1 the sign of C_Q means little. Q is 2.85783 for ²H, −25.58 for ¹⁷O, 772 for ¹¹⁵In, 107 for ⁷¹Ga and 122 for ⁶⁷Zn, in mb (Pyykkö, Mol. Phys. 116, 1328, 2018), the last good to 8%. The cores are frozen, so their polarisation is left out. Semicore r²SCAN frees the s and p shells under the metals' d shells, with their _sv_GW potentials at 520 eV. In, Ga and Zn count as bonded to O within 2.65, 2.35 and 2.5 Å, and to H within 2.45, 2.2 and 2.25, and H to O within 1.3. Against PySCF's r²SCAN with all electrons in 11 small molecules, the gradients at In, Ga and Zn were on average 10 to 12% too small with the usual potentials, and 2 to 4% with semicore ones, which free the next s and p shells. With either they were about 4% too small at O, and 3% too large at H. In four cells of amorphous InGaZnO₄, semicore potentials raised In's by 10%, Ga's by 9% and Zn's by 4%. No value here is corrected for that. In five defects' cells with the usual potentials, a cutoff of 600 eV or four k-points moved an element's in r²SCAN by under 1% on average. No larger cell was tried, and no second code has repeated a film. Against seven measured couplings of Zn, Ga and O in crystalline oxides and hydroxides, r²SCAN's median miss was 20%, which misses our bar of 15%, LAK's 20% and HSE06's 18%. r²SCAN's were 20 to 26% too small at three Ga, 43% at the one Zn, and up to 17% too large at three O. With semicore potentials, which we tried afterwards, its median miss was 18%. We found none at In or H, or in a film."], "members": [{"member": "cell 1", "r²SCAN": 16.1, "LAK": 16.1, "HSE06": 16.7, "semicore r²SCAN": 17.5}, {"member": "cell 2", "r²SCAN": 16.2, "LAK": 16.3, "HSE06": 16.8, "semicore r²SCAN": 17.6}, {"member": "cell 3", "r²SCAN": 15.0, "LAK": 15.0, "HSE06": 15.5, "semicore r²SCAN": 16.4}, {"member": "cell 4", "r²SCAN": 13.6, "LAK": 13.6, "HSE06": 14.1, "semicore r²SCAN": 14.8}, {"member": "cell 5", "r²SCAN": 14.7, "LAK": 14.8, "HSE06": 15.3, "semicore r²SCAN": 16.1}, {"member": "cell 6", "r²SCAN": 17.4, "LAK": 17.5, "HSE06": 18.0, "semicore r²SCAN": 18.9}, {"member": "cell 7", "r²SCAN": 17.7, "LAK": 17.8, "HSE06": 18.4, "semicore r²SCAN": 19.3}, {"member": "cell 8", "r²SCAN": 16.8, "LAK": 16.9, "HSE06": 17.4, "semicore r²SCAN": 18.4}], "agreement": {"margin": 0.2, "all methods": {"on_each_member's_sign": {"agree": 8, "disagree": 0}, "on_each_pair's_order": {"agree": 26, "disagree": 0, "too_close_to_tell": 2}}, "LAK against r²SCAN": {"on_each_member's_sign": {"agree": 8, "disagree": 0}, "on_each_pair's_order": {"agree": 26, "disagree": 0, "too_close_to_tell": 2}, "mean_difference": 0.0625, "mean_absolute_difference_as_percent_of_the_mean_size": 0.4, "mean_absolute_difference_in_changes_between_members_as_percent_of_their_mean_size": 3.1}, "HSE06 against r²SCAN": {"on_each_member's_sign": {"agree": 8, "disagree": 0}, "on_each_pair's_order": {"agree": 26, "disagree": 0, "too_close_to_tell": 2}, "mean_difference": 0.587, "mean_absolute_difference_as_percent_of_the_mean_size": 3.7, "mean_absolute_difference_in_changes_between_members_as_percent_of_their_mean_size": 4.0}, "semicore r²SCAN against r²SCAN": {"on_each_member's_sign": {"agree": 8, "disagree": 0}, "on_each_pair's_order": {"agree": 27, "disagree": 0, "too_close_to_tell": 1}, "mean_difference": 1.44, "mean_absolute_difference_as_percent_of_the_mean_size": 9.0, "mean_absolute_difference_in_changes_between_members_as_percent_of_their_mean_size": 8.6}}}, {"quantity": "the mean size of ⁶⁷Zn's C_Q over a cell's atoms, in MHz", "methods_and_checks": ["Plane-wave PAW DFT in VASP 6.6.1, with the potentials In_d, Ga_d_GW, Zn, O and H, at 450 eV, in a periodic amorphous cell of about 72 metal atoms, made self-consistent at the one k-point (¼, ¼, ¼). Each run begins with a rough one in PBEsol, which in a charged cell gives a BRMIX warning, as it starts from neutral atoms. Every run is a single point at a structure that r²SCAN relaxed in our DFT code, in a cell that a learned potential had quenched. r²SCAN and LAK are meta-GGAs, and HSE06 is a screened hybrid. A quadrupole coupling, as NMR sees it, is C_Q = eQV_zz/h, where V_zz is the largest principal value in size of the electric field gradient at the nucleus, with the atoms at rest and no spin. η is that tensor's asymmetry, from 0 to 1, and near 1 the sign of C_Q means little. Q is 2.85783 for ²H, −25.58 for ¹⁷O, 772 for ¹¹⁵In, 107 for ⁷¹Ga and 122 for ⁶⁷Zn, in mb (Pyykkö, Mol. Phys. 116, 1328, 2018), the last good to 8%. The cores are frozen, so their polarisation is left out. Semicore r²SCAN frees the s and p shells under the metals' d shells, with their _sv_GW potentials at 520 eV. In, Ga and Zn count as bonded to O within 2.65, 2.35 and 2.5 Å, and to H within 2.45, 2.2 and 2.25, and H to O within 1.3. Against PySCF's r²SCAN with all electrons in 11 small molecules, the gradients at In, Ga and Zn were on average 10 to 12% too small with the usual potentials, and 2 to 4% with semicore ones, which free the next s and p shells. With either they were about 4% too small at O, and 3% too large at H. In four cells of amorphous InGaZnO₄, semicore potentials raised In's by 10%, Ga's by 9% and Zn's by 4%. No value here is corrected for that. In five defects' cells with the usual potentials, a cutoff of 600 eV or four k-points moved an element's in r²SCAN by under 1% on average. No larger cell was tried, and no second code has repeated a film. Against seven measured couplings of Zn, Ga and O in crystalline oxides and hydroxides, r²SCAN's median miss was 20%, which misses our bar of 15%, LAK's 20% and HSE06's 18%. r²SCAN's were 20 to 26% too small at three Ga, 43% at the one Zn, and up to 17% too large at three O. With semicore potentials, which we tried afterwards, its median miss was 18%. We found none at In or H, or in a film."], "members": [{"member": "cell 1", "r²SCAN": 21.5, "LAK": 21.9, "HSE06": 22.1, "semicore r²SCAN": 22.4}, {"member": "cell 2", "r²SCAN": 21.7, "LAK": 22.1, "HSE06": 22.3, "semicore r²SCAN": 22.4}, {"member": "cell 3", "r²SCAN": 22.5, "LAK": 22.9, "HSE06": 22.9, "semicore r²SCAN": 23.5}, {"member": "cell 4", "r²SCAN": 21.2, "LAK": 21.5, "HSE06": 21.6, "semicore r²SCAN": 22.0}, {"member": "cell 5", "r²SCAN": 21.1, "LAK": 21.5, "HSE06": 21.6, "semicore r²SCAN": 21.9}, {"member": "cell 6", "r²SCAN": 23.3, "LAK": 23.7, "HSE06": 23.7, "semicore r²SCAN": 23.8}, {"member": "cell 7", "r²SCAN": 19.2, "LAK": 19.5, "HSE06": 19.7, "semicore r²SCAN": 19.9}, {"member": "cell 8", "r²SCAN": 21.3, "LAK": 21.7, "HSE06": 21.9, "semicore r²SCAN": 22.0}], "agreement": {"margin": 0.2, "all methods": {"on_each_member's_sign": {"agree": 8, "disagree": 0}, "on_each_pair's_order": {"agree": 23, "disagree": 0, "too_close_to_tell": 5}}, "LAK against r²SCAN": {"on_each_member's_sign": {"agree": 8, "disagree": 0}, "on_each_pair's_order": {"agree": 23, "disagree": 0, "too_close_to_tell": 5}, "mean_difference": 0.375, "mean_absolute_difference_as_percent_of_the_mean_size": 1.7, "mean_absolute_difference_in_changes_between_members_as_percent_of_their_mean_size": 3.2}, "HSE06 against r²SCAN": {"on_each_member's_sign": {"agree": 8, "disagree": 0}, "on_each_pair's_order": {"agree": 23, "disagree": 0, "too_close_to_tell": 5}, "mean_difference": 0.5, "mean_absolute_difference_as_percent_of_the_mean_size": 2.3, "mean_absolute_difference_in_changes_between_members_as_percent_of_their_mean_size": 8.0}, "semicore r²SCAN against r²SCAN": {"on_each_member's_sign": {"agree": 8, "disagree": 0}, "on_each_pair's_order": {"agree": 23, "disagree": 0, "too_close_to_tell": 5}, "mean_difference": 0.762, "mean_absolute_difference_as_percent_of_the_mean_size": 3.6, "mean_absolute_difference_in_changes_between_members_as_percent_of_their_mean_size": 13.1}}}, {"quantity": "the mean size of ¹⁷O's C_Q over a cell's atoms, in MHz", "methods_and_checks": ["Plane-wave PAW DFT in VASP 6.6.1, with the potentials In_d, Ga_d_GW, Zn, O and H, at 450 eV, in a periodic amorphous cell of about 72 metal atoms, made self-consistent at the one k-point (¼, ¼, ¼). Each run begins with a rough one in PBEsol, which in a charged cell gives a BRMIX warning, as it starts from neutral atoms. Every run is a single point at a structure that r²SCAN relaxed in our DFT code, in a cell that a learned potential had quenched. r²SCAN and LAK are meta-GGAs, and HSE06 is a screened hybrid. A quadrupole coupling, as NMR sees it, is C_Q = eQV_zz/h, where V_zz is the largest principal value in size of the electric field gradient at the nucleus, with the atoms at rest and no spin. η is that tensor's asymmetry, from 0 to 1, and near 1 the sign of C_Q means little. Q is 2.85783 for ²H, −25.58 for ¹⁷O, 772 for ¹¹⁵In, 107 for ⁷¹Ga and 122 for ⁶⁷Zn, in mb (Pyykkö, Mol. Phys. 116, 1328, 2018), the last good to 8%. The cores are frozen, so their polarisation is left out. Semicore r²SCAN frees the s and p shells under the metals' d shells, with their _sv_GW potentials at 520 eV. In, Ga and Zn count as bonded to O within 2.65, 2.35 and 2.5 Å, and to H within 2.45, 2.2 and 2.25, and H to O within 1.3. Against PySCF's r²SCAN with all electrons in 11 small molecules, the gradients at In, Ga and Zn were on average 10 to 12% too small with the usual potentials, and 2 to 4% with semicore ones, which free the next s and p shells. With either they were about 4% too small at O, and 3% too large at H. In four cells of amorphous InGaZnO₄, semicore potentials raised In's by 10%, Ga's by 9% and Zn's by 4%. No value here is corrected for that. In five defects' cells with the usual potentials, a cutoff of 600 eV or four k-points moved an element's in r²SCAN by under 1% on average. No larger cell was tried, and no second code has repeated a film. Against seven measured couplings of Zn, Ga and O in crystalline oxides and hydroxides, r²SCAN's median miss was 20%, which misses our bar of 15%, LAK's 20% and HSE06's 18%. r²SCAN's were 20 to 26% too small at three Ga, 43% at the one Zn, and up to 17% too large at three O. With semicore potentials, which we tried afterwards, its median miss was 18%. We found none at In or H, or in a film."], "members": [{"member": "cell 1", "r²SCAN": 4.24, "LAK": 3.96, "HSE06": 4.42, "semicore r²SCAN": 4.25}, {"member": "cell 2", "r²SCAN": 4.17, "LAK": 3.9, "HSE06": 4.33, "semicore r²SCAN": 4.17}, {"member": "cell 3", "r²SCAN": 3.93, "LAK": 3.68, "HSE06": 4.08, "semicore r²SCAN": 3.93}, {"member": "cell 4", "r²SCAN": 4.36, "LAK": 4.07, "HSE06": 4.54, "semicore r²SCAN": 4.36}, {"member": "cell 5", "r²SCAN": 3.96, "LAK": 3.71, "HSE06": 4.11, "semicore r²SCAN": 3.96}, {"member": "cell 6", "r²SCAN": 4.1, "LAK": 3.83, "HSE06": 4.26, "semicore r²SCAN": 4.1}, {"member": "cell 7", "r²SCAN": 4.23, "LAK": 3.97, "HSE06": 4.41, "semicore r²SCAN": 4.24}, {"member": "cell 8", "r²SCAN": 4.23, "LAK": 3.97, "HSE06": 4.39, "semicore r²SCAN": 4.23}], "agreement": {"margin": 0.02, "all methods": {"on_each_member's_sign": {"agree": 8, "disagree": 0}, "on_each_pair's_order": {"agree": 25, "disagree": 0, "too_close_to_tell": 3}}, "LAK against r²SCAN": {"on_each_member's_sign": {"agree": 8, "disagree": 0}, "on_each_pair's_order": {"agree": 25, "disagree": 0, "too_close_to_tell": 3}, "mean_difference": -0.266, "mean_absolute_difference_as_percent_of_the_mean_size": 6.4, "mean_absolute_difference_in_changes_between_members_as_percent_of_their_mean_size": 9.7}, "HSE06 against r²SCAN": {"on_each_member's_sign": {"agree": 8, "disagree": 0}, "on_each_pair's_order": {"agree": 25, "disagree": 0, "too_close_to_tell": 3}, "mean_difference": 0.165, "mean_absolute_difference_as_percent_of_the_mean_size": 4.0, "mean_absolute_difference_in_changes_between_members_as_percent_of_their_mean_size": 8.6}, "semicore r²SCAN against r²SCAN": {"on_each_member's_sign": {"agree": 8, "disagree": 0}, "on_each_pair's_order": {"agree": 25, "disagree": 0, "too_close_to_tell": 3}, "mean_difference": 0.0025, "mean_absolute_difference_as_percent_of_the_mean_size": 0.1, "mean_absolute_difference_in_changes_between_members_as_percent_of_their_mean_size": 2.5}}}]}